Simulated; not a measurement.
{"formula": "Cs2SrV4O12", "space_group": "P4/mmm", "property": "surface energy and band edges", "of": {"face": "(1 0 0)", "termination": "half a plane of CsSr, with 4 O at 1.54 Å beneath it as cut"}, "method": {"name": "r²SCAN on a slab, with HSE06 for the band edges that are marked so", "program": "dft", "known_error": "In our tests on ten faces, ionisation energies were on average 0.4 eV off in HSE06 and 0.8 in r²SCAN, and up to 1.1 and 1.7 too low (MgO), and seven faces' affinities 0.3 and 0.4 eV off on average, and up to 0.9 and 1.2; the surface energy is untested."}, "notes": ["The cut leaves half of one plane on each side, and a face that ends in a whole plane can have very different values.", "The cut breaks 13.5 Cs–O (3.22 to 3.38 Å) and 9.0 Sr–O (2.62 Å) bonds per nm², for the two new faces together.", "The slab is bare and stoichiometric. A learned potential (PET-OMat) chose its cut and starting positions, from which r²SCAN relaxed it, with its middle held. A reconstruction may have been missed.", "The remaining notes are on the crystal's structure and ground state.", "In a chromate or an alkali metal's vanadate, the gap in r²SCAN can be too wide, as four were by 15 to 23% in our tests."], "values": {"surface_energy_J_per_m2": 0.52, "ionisation_energy_eV": 4.8, "electron_affinity_eV": 1.77, "ionisation_energy_hse06_eV": 5.57, "electron_affinity_hse06_eV": 1.34, "gap_at_face_eV": 3.03, "tensile_surface_stress_averaged_over_directions_N_per_m": -0.9, "outer_atoms_move_out_from_slab_middle_A": {"Sr": -0.42, "Cs": -0.47}}, "structure": {"cell": {"a": 7.922, "c": 5.612}, "sites": [["Cs", "2e", 0, 0.5, 0.5], ["Sr", "1b", 0, 0, 0.5], ["V", "4j", 0.2773, 0.2773, 0], ["O", "4n", 0.2371, 0.5, 0], ["O", "8r", 0.1938, 0.1938, 0.2402]], "relaxed_in": "r²SCAN", "starting_structure": "a measured one from the Crystallography Open Database", "slab": {"atoms": 114, "thickness_A": 23.8, "surface_cell": {"a": 7.92, "b": 11.22, "gamma": 90.0}}}, "ground_state": {"method": "r²SCAN", "program": "dft", "energy_above_hull_meV_per_atom": 0, "magnetic_order": "none"}, "run_times": {"this_property": ["The learned potential PET-OMat, first guess at the structure, which DFT may not use (19 atoms): 13 s on 4 vCPUs (Intel Xeon).", "The learned potential PET-OMat, screening and relaxations of candidate slabs, 3 runs (at most 128 atoms): from 3.7 min (1 face) to 13 min (13 faces) on 16 vCPUs, summing to 21 min.", "r²SCAN relaxation in a fixed cell, 6 runs (cell with vacuum): from 23 s (76 atoms, 6 k-points, 6 steps) to 2.5 min (114 atoms, 6 k-points, 8 steps) on 16 vCPUs, summing to 9.7 min.", "r²SCAN single point, 9 runs: from 12 s (38 atoms, 30 k-points) to 74 s (114 atoms, 6 k-points, cell with vacuum) on 16 vCPUs, summing to 5.3 min.", "r²SCAN single point, 2 runs: 21 s (19 atoms, 40 k-points) and 40 s (38 atoms, 24 k-points) on 4 vCPUs (Intel Xeon).", "r²SCAN single point with band energies, 3 runs (cell with vacuum): from 2.2 min (114 atoms, 6 k-points, bands at 14 k-points) to 5.2 min (133 atoms, 4 k-points, bands at 12 k-points) on 16 vCPUs (Intel Xeon), summing to 10 min.", "r²SCAN single point with band energies, 2 runs (19 atoms, bands at 1 k-point): 8 s (16 k-points) and 9 s (36 k-points) on 4 vCPUs (Intel Xeon).", "HSE06 single point (19 atoms, 16 k-points): 12 s on 16 vCPUs (AMD EPYC).", "HSE06 single point, 2 runs (76 atoms, cell with vacuum): 77 s (4 k-points) and 1.8 min (2 k-points) on 16 vCPUs.", "Together these used 13 vCPU-hours.", "These runs were for 3 cuts of its faces together."]}}